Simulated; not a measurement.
{"formula": "Y3IrPt2Sn3", "space_group": "P-62m", "property": "electric field gradients and quadrupole couplings", "method": {"name": "r²SCAN", "program": "dft", "known_error": "These runs use's own PAW data, which differ from the ground state's."}, "notes": ["The gradients are for atoms at rest. Vzz is the tensor's principal value of largest size. A coupling is the size of eQVzz/h, for the isotope's tabulated quadrupole moment Q (Stone, IAEA, INDC(NDS)-0833, 2021).", "Spin–orbit coupling is left out, which can move the gradients at and beside Ir, Pt and Sn. In our tests it moved some heavy elements' by next to nothing, and Bi's in Bi₂Se₃ by over half.", "We haven't compared a gradient at Pt with measurement, so the known error doesn't cover it."], "caution": "Some of these results are doubtful; see the notes after them.", "structure": {"cell": {"a": 7.458, "c": 4.01}, "sites": [["Y", "3f", 0.4048, 0, 0], ["Ir", "1a", 0, 0, 0], ["Pt", "2d", "1/3", "2/3", 0.5], ["Sn", "3g", 0.7453, 0, 0.5]], "relaxed_in": "r²SCAN", "starting_structure": "a calculated one from the Open Quantum Materials Database"}, "values": {"sites": {"Y": {"Vzz_1e21_V_per_m2": 1.53, "asymmetry": 0.18}, "Ir": {"Vzz_1e21_V_per_m2": 3.49, "asymmetry": 0.0, "Vzz_axis": "along c", "isotope": "191Ir", "quadrupole_coupling_size_MHz": 68.8, "highest_NQR_line_MHz": 34.4}, "Pt": {"Vzz_1e21_V_per_m2": 39.5, "asymmetry": 0.0}, "Sn": {"Vzz_1e21_V_per_m2": 6.95, "asymmetry": 0.96}}}, "ground_state": {"method": "r²SCAN", "program": "dft", "energy_above_hull_meV_per_atom": 0, "magnetic_order": "none"}, "notes_on_the_results": {"notes": ["By Löwdin's projections in the DFT code, Ir's d orbitals hold 8.15 electrons, and dxy + dx²−y² − (dxz + dyz)/2 − dz² is +0.12, with z along the axis of Vzz. These counts move charge from anions to cations, so they compare only between sites with like neighbours, and to about 0.03 electron. A positive imbalance makes Vzz more positive, but uneven p orbitals, which aren't counted, often outweigh it.", "The gradient at Pt is what is left of large parts that cancel.", "The gradient at Ir is less sure than the known error says.", "At Y, Pt and Sn, a coarser mesh of k-points may change the gradient by up to a quarter, or by 0.04 × 10²¹ V/m² where it is small.", "Where the asymmetry is near 1, Vzz's sign and axis say little."]}, "run_times": {"this_property": ["r²SCAN single point with electric field gradients (9 atoms, 2,420 k-points): 95 s on 4 vCPUs (Intel Xeon).", "r²SCAN single point with electric field gradients on a coarser k-mesh as a check (9 atoms, 1,296 k-points): 69 s on 4 vCPUs (Intel Xeon).", "r²SCAN single point (9 atoms, 637 k-points): 42 s on 4 vCPUs (AMD EPYC).", "Together these used 14 vCPU-minutes."]}}